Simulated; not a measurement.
{"what": "The passage of one Mo atom through monolayer 1H-WSe₂ with no defect, at 2% biaxial tension.", "series": ["Metals through monolayer 1H-WSe₂ with no defect, at 2% biaxial tension (the metal changes)", "Mo through monolayer 1H-WSe₂ with no defect, under biaxial tension (the strain changes)"], "method": "Plane-wave PAW DFT in our DFT code, with a smooth cutoff about 450 eV, Gaussian smearing of 0.01 eV, a dipole correction and a search for lower electronic states at each minimum and top. Structures, and every value that names no other method, are from r²SCAN+rVV10 on Γ alone, at its own lattice constant. The values of HSE06+rVV10, rev-vdW-DF2, RPBE are single points at those structures, and not their own minima or saddles. HSE06's rVV10 has our DFT code's own fitted damping. RPBE has no dispersion. Each value under energies includes the change that r²SCAN+rVV10 gave on a Γ-centred 3×3 k-mesh. The periodic cell is neutral, with one guest, and the sheet free-standing, with no substrate, metal film or field. Energies are static, with no zero-point or thermal terms, and with collinear spin and no spin–orbit coupling.", "search": "The learned potential PET-MAD-S 1.6 proposed the structures: it dropped the atom on up to ten spots of each face (or of one, where they're alike) and put it at 16 random places in the sheet, all within 2.5 Å of the cell's middle, and relaxed 14 ways through, of which 1 had its minima relaxed in DFT. The minima and tops given here were then relaxed in r²SCAN+rVV10, with every atom free and the cell fixed, the tops by a climbing elastic band. The atom was also dropped on any of the usual sites that those lacked in r²SCAN+rVV10 itself. The path is the lowest over all those hops, which may be joined through copies by symmetry. Hops that looked far lower than the highest weren't climbed. No path was tried on which the atom stays behind in place of one of the sheet's, so a lower route may exist.", "lab_check": "The barriers are unchecked, as we found no measured one for a metal's passage through a known opening. Against related measurements, mostly on supported sheets or bulk crystals, r²SCAN+rVV10 missed two of our marks. Taking a top under the free atom's energy plus 0.3 eV as passable, it gave 4 of 5 reported outcomes (3 of them inferred with DFT's help), but not the only one that was blocked, Au at bilayer silica. For K on graphene it gave a binding 46% (0.46 eV) stronger, and a height just over 7% lower, than those on graphite, against marks of 25% and 7%. It met our marks on 6 bond lengths in graphene's holes (1.2% off on average; 4 are EXAFS fits of N-doped carbon powders) and on adatoms' sites and magnetism (5 of 6 right, but not Co's site).", "known_errors": "The search can miss a lower path or minimum. A second one, with other random starts and twice the effort, moved 5 of 58 random cases' barriers by over 0.1 eV: one down by 0.4 eV (53%), and four up by 8 to 14%. Another learned potential led DFT to a barrier over 0.1 eV lower in 2 of 27 (by 4 to 5%), and to such a deeper minimum in 1 of 28 (by 7% of its binding). Cells about twice as large moved 10 barriers by 0.05 eV on average (1.5% of their mean, but 45% of the smallest), and their binding energies by up to 7%, though the cases that depend most on the k-mesh weren't among them. In 4 cases VASP, on the same structures, differed by up to 0.02 eV in the barrier (at most 8%) and up to 0.13 eV in the binding energy (29% of that one).", "definitions": "A minimum counts if the guest has pulled none of the sheet's atoms from its place, or else only where no other was found. A landing is the lowest such one that an atom dropped from that side relaxed into, which can lie within the sheet, or at which the proposed paths stopped at over 2.2 Å from the middle on that side, if the way from there has the same top. A barrier is the path's top over that landing, so it leaves out the energy to get away again afterwards. The binding energy is the free atom's and the empty sheet's, less that of the deepest minimum that counts, which needn't lie on the path. A height is over the sheet's middle plane, as that lies about the atom. The solid metal is bcc Mo.", "doubts": ["Some of these results are doubtful; see the notes after them."], "empty_sheet": {"cell": "W27Se54", "unstrained_lattice_constant_A": 3.299, "faces_are_alike": true, "widest_straight_channel_radius_to_the_nuclei_A": 1.94, "cell_moment_muB": {"r²SCAN+rVV10": 0.0, "HSE06+rVV10": 0.0, "rev-vdW-DF2": 0.0, "RPBE": 0.0}, "highest_filled_and_lowest_empty_level_from_the_upper_vacuum_eV": {"r²SCAN+rVV10": [-5.44, -3.98], "HSE06+rVV10": [-5.65, -3.86]}}, "free_atom_moment_muB": {"r²SCAN+rVV10": 6.0, "HSE06+rVV10": 6.0, "rev-vdW-DF2": 6.0, "RPBE": 6.0}, "outcome": "A trap lies on the path, out of which the atom has to climb about 2.2 eV in r²SCAN+rVV10, more than the barrier from above. In r²SCAN+rVV10 the cell's moment is 6 μB at the upper landing and 4 at the top, so the barrier assumes that the spin changes freely on the way. In its deepest minimum the guest has opened a bond of the sheet, and pushed one W 1.5 Å from its site. That minimum still counts, as each atom keeps at least half of its bonds.", "energies": {"barrier_from_above_eV": {"r²SCAN+rVV10": 0.8, "HSE06+rVV10": 0.82, "rev-vdW-DF2": 0.2, "RPBE": 0.64}, "binding_energy_eV": {"r²SCAN+rVV10": 2.15, "HSE06+rVV10": 2.58, "rev-vdW-DF2": 2.8, "RPBE": 1.4}, "top_over_the_free_atom_eV": {"r²SCAN+rVV10": 0.04, "HSE06+rVV10": 0.02, "rev-vdW-DF2": -0.68, "RPBE": 0.37}, "top_over_the_deepest_minimum_eV": {"r²SCAN+rVV10": 2.19, "HSE06+rVV10": 2.61, "rev-vdW-DF2": 2.13, "RPBE": 1.76}, "deepest_minimum_over_the_solid_metal_eV": {"r²SCAN+rVV10": 3.84}, "top_over_the_solid_metal_eV": {"r²SCAN+rVV10": 6.03}}, "agreement": {"barrier_from_above": "The 4 functionals span 0.62 eV (77% of r²SCAN+rVV10's value), and agree on the sign.", "binding_energy": "The 4 functionals span 1.40 eV (65% of r²SCAN+rVV10's value), and agree on the sign.", "top_over_the_free_atom": "The 4 functionals span 1.05 eV, and differ in sign."}, "landing_from_above": {"height_A": 3.65, "nearest_neighbours_A": {"Se": [2.81, 2.81, 2.81]}, "guest_hirshfeld_moment_muB": 4.94, "guest_bader_charge_e": 0.36, "largest_move_of_a_sheet_atom_A": 0.04, "cell_moment_muB": {"r²SCAN+rVV10": 6.0, "HSE06+rVV10": 6.0, "rev-vdW-DF2": 6.0, "RPBE": 6.0}, "highest_filled_and_lowest_empty_level_from_the_upper_vacuum_eV": {"r²SCAN+rVV10": [-4.28, -4.02], "HSE06+rVV10": [-4.22, -3.87]}}, "deepest_minimum": {"height_A": -0.0, "nearest_neighbours_A": {"Se": [2.52, 2.52, 2.59, 2.59, 2.68, 2.68], "W": [2.56, 2.57, 2.69]}, "guest_hirshfeld_moment_muB": 0.0, "guest_bader_charge_e": 0.86, "sheet_bonds_opened": ["Se–W from 2.54 to 3.98 Å", "Se–W from 2.54 to 3.98 Å"], "sheet_bonds_made": ["Se–W from 4.22 to 2.70 Å", "Se–W from 4.22 to 2.70 Å"], "largest_move_of_a_sheet_atom_A": 1.53, "cell_moment_muB": {"r²SCAN+rVV10": 0.0, "HSE06+rVV10": 0.0, "rev-vdW-DF2": 0.0, "RPBE": 0.0}, "highest_filled_and_lowest_empty_level_from_the_upper_vacuum_eV": {"r²SCAN+rVV10": [-4.77, -4.15], "HSE06+rVV10": [-5.03, -4.05]}}, "top_of_the_path": {"height_A": 2.16, "nearest_neighbours_A": {"Se": [2.37, 2.46, 2.5], "W": [2.44]}, "guest_hirshfeld_moment_muB": 2.29, "guest_bader_charge_e": 0.67, "sheet_bonds_opened": ["Se–W from 2.54 to 3.75 Å"], "largest_move_of_a_sheet_atom_A": 0.91, "cell_moment_muB": {"r²SCAN+rVV10": 4.0, "HSE06+rVV10": 4.0, "rev-vdW-DF2": 2.0, "RPBE": 2.0}, "highest_filled_and_lowest_empty_level_from_the_upper_vacuum_eV": {"r²SCAN+rVV10": [-4.51, -4.24], "HSE06+rVV10": [-4.76, -4.08]}, "energy_of_bending_the_sheet_alone_eV": 3.58}, "path": {"about": "From above to below, in r²SCAN+rVV10, without the finer mesh. Energies count from the landing from above, and the images' include the smearing's entropy.", "steps": [{"minimum_eV": 0.0, "height_A": 3.65, "nearest_neighbours_A": {"Se": [2.81, 2.81, 2.81]}}, {"hop": "climbed", "top_eV": 0.76, "images_height_A": [3.65, 2.83, 2.16, 1.7, 1.45, 1.07, 0.79, 0.37, -0.0], "images_eV": [0.0, 0.27, 0.76, 0.14, -0.05, 0.54, -0.21, -0.58, -1.47], "images_cell_moment_muB": [6.0, 4.0, 2.0, 2.0, 0.0, 0.0, 0.0, 0.0, 0.0], "its_dips_relaxed": [{"minimum_eV": -0.12, "height_A": 1.5, "nearest_neighbours_A": {"W": [2.31, 2.95, 2.95], "Se": [2.42, 2.42, 2.67, 2.77]}}]}, {"minimum_eV": -1.47, "height_A": -0.0, "nearest_neighbours_A": {"Se": [2.52, 2.52, 2.59, 2.59, 2.68, 2.68], "W": [2.56, 2.57, 2.69]}}, {"hop": "a copy of another by symmetry", "top_eV": 0.76, "images_height_A": [0.0, -0.37, -0.79, -1.07, -1.45, -1.7, -2.16, -2.83, -3.65], "images_eV": [-1.47, -0.58, -0.21, 0.54, -0.05, 0.14, 0.76, 0.27, 0.0], "images_cell_moment_muB": [0.0, 0.0, 0.0, 0.0, 0.0, 2.0, 2.0, 4.0, 6.0], "its_dips_relaxed": [{"minimum_eV": -0.12, "height_A": -1.5, "nearest_neighbours_A": {"W": [2.31, 2.95, 2.95], "Se": [2.42, 2.42, 2.67, 2.77]}}]}, {"minimum_eV": 0.0, "height_A": -3.65, "nearest_neighbours_A": {"Se": [2.81, 2.81, 2.81]}}]}, "structures": {"about": "Cartesian positions in Å, from r²SCAN+rVV10, of the guest and of 24 of the sheet's atoms about its way.", "cell": [[15.143, 8.743, 0.0], [-15.143, 8.743, 0.0], [0.0, 0.0, 17.0]], "empty": ["W 3.37 1.94 0.00", "W 0.00 1.94 0.00", "Se 1.68 0.97 1.64", "Se 1.68 0.97 -1.64", "Se 0.00 3.89 1.64", "Se 0.00 3.89 -1.64", "W -3.36 -3.89 0.00", "Se -1.68 -4.86 1.64", "Se -1.68 -4.86 -1.64", "W 0.00 -3.89 0.00", "W -1.68 -0.97 0.00", "Se 0.00 -1.94 1.64", "Se 0.00 -1.94 -1.64", "W 1.68 -0.97 0.00", "Se 3.37 -1.94 1.64", "Se 3.37 -1.94 -1.64", "W -5.05 -0.97 0.00", "Se -3.37 -1.94 1.64", "Se -3.37 -1.94 -1.64", "Se -5.05 0.97 1.64", "Se -5.05 0.97 -1.64", "W -3.37 1.94 0.00", "Se -1.68 0.97 1.64", "Se -1.68 0.97 -1.64"], "landing_from_above": ["Mo -1.68 -0.97 3.67", "W 3.37 1.95 0.00", "W 0.01 1.95 0.00", "Se 1.69 0.98 1.65", "Se 1.69 0.97 -1.64", "Se 0.00 3.89 1.64", "Se 0.00 3.88 -1.64", "W -3.36 -3.89 0.00", "Se -1.68 -4.87 1.65", "Se -1.68 -4.86 -1.64", "W 0.00 -3.89 0.00", "W -1.68 -0.97 0.03", "Se 0.03 -1.96 1.67", "Se -0.01 -1.94 -1.62", "W 1.69 -0.97 0.00", "Se 3.37 -1.94 1.64", "Se 3.36 -1.94 -1.64", "W -5.06 -0.97 0.00", "Se -3.39 -1.96 1.67", "Se -3.36 -1.94 -1.62", "Se -5.06 0.98 1.65", "Se -5.05 0.97 -1.64", "W -3.37 1.95 0.00", "Se -1.68 1.00 1.67", "Se -1.68 0.96 -1.62"], "deepest_minimum": ["Mo -0.31 -0.18 0.00", "W 3.34 1.90 0.00", "W -0.02 2.37 0.00", "Se 1.59 0.88 1.57", "Se 1.59 0.88 -1.57", "Se 0.01 4.13 1.73", "Se 0.01 4.13 -1.73", "W -3.38 -4.01 0.00", "Se -1.67 -4.89 1.65", "Se -1.67 -4.89 -1.65", "W 0.04 -4.02 0.00", "W -3.00 -0.20 0.00", "Se 0.13 -2.05 1.62", "Se 0.13 -2.05 -1.62", "W 2.01 -1.28 0.00", "Se 3.56 -2.09 1.74", "Se 3.56 -2.09 -1.74", "W -5.34 -1.29 0.00", "Se -3.46 -2.05 1.64", "Se -3.46 -2.05 -1.64", "Se -4.92 0.88 1.57", "Se -4.92 0.88 -1.57", "W -3.32 2.36 0.00", "Se -1.66 1.25 1.68", "Se -1.66 1.25 -1.68"], "top_of_the_path": ["Mo -1.34 -1.02 2.27", "W 3.37 1.94 0.05", "W 0.02 2.01 0.10", "Se 1.71 1.02 1.76", "Se 1.66 0.91 -1.50", "Se 0.01 3.99 1.67", "Se 0.01 3.87 -1.63", "W -3.39 -3.91 0.02", "Se -1.70 -4.89 1.70", "Se -1.63 -4.81 -1.56", "W 0.07 -3.94 0.16", "W -2.01 -0.89 -0.06", "Se 0.62 -2.36 2.17", "Se -0.05 -1.90 -1.34", "W 1.75 -0.99 0.21", "Se 3.55 -1.98 1.70", "Se 3.32 -1.92 -1.56", "W -5.11 -0.96 -0.07", "Se -3.56 -2.00 1.70", "Se -3.49 -2.04 -1.72", "Se -5.09 0.99 1.59", "Se -5.05 0.98 -1.71", "W -3.40 2.00 -0.03", "Se -1.75 1.37 1.85", "Se -1.65 1.04 -1.61"]}, "notes_on_the_results": {"doubts": ["The top is a crossing of two electronic states, and not a smooth saddle. Other functionals would put that crossing elsewhere, so their single points there are probably too low."]}, "run_times": ["relaxation with r²SCAN+rVV10 in our DFT code (3 atoms): 8 s on 8 vCPUs (AMD EPYC).", "starting structures, relaxed by the learned potential PET-MAD-S 1.6 (81 atoms): 60 s on 4 vCPUs (AMD EPYC).", "r²SCAN+rVV10 relaxations in our DFT code, with searches for lower electronic states, 12 runs (81 to 82 atoms): 211 to 1,142 s each on 16 vCPUs (AMD EPYC).", "a search for resting places and paths, by the learned potential PET-MAD-S 1.6 (82 atoms): 2,350 s on 8 vCPUs (AMD EPYC).", "r²SCAN+rVV10 climbing elastic band in our DFT code, with a search for lower electronic states at its top, 2 runs (82 atoms): 2,913 to 4,033 s each on 16 vCPUs (AMD EPYC).", "single points in our DFT code, with searches for lower electronic states, by r²SCAN+rVV10, rev-vdW-DF2, RPBE, 5 runs (1 to 82 atoms): 29 to 1,001 s each on 16 vCPUs (AMD EPYC).", "HSE06+rVV10 single point in our DFT code, started from r²SCAN+rVV10's, with searches for lower electronic states, 5 runs (1 to 82 atoms): 16 to 56 s each on one H200.", "single points in our DFT code, with searches for lower electronic states, by r²SCAN+rVV10 (81 atoms): 266 s on 16 vCPUs (AMD EPYC).", "r²SCAN+rVV10 relaxation of the solid metal in our DFT code (1 atoms): 9 s on 8 vCPUs (AMD EPYC)."]}